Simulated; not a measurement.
{"formula": "Nb4In2CN", "space_group": "P-3m1", "property": "electric field gradients and quadrupole couplings", "method": {"name": "r²SCAN", "program": "dft", "known_error": "In our tests on 74 crystals, 83 quadrupole couplings of various elements lay typically 10% from the measured ones, and within 25% four times in five, though small ones can be far off."}, "notes": ["The gradients are for atoms at rest. Vzz is the tensor's principal value of largest size. A coupling is the size of eQVzz/h, for the isotope's tabulated quadrupole moment Q (Stone, IAEA, INDC(NDS)-0833, 2021). A site's number counts its element's sites in the structure's order.", "Spin–orbit coupling is left out, which can move the gradients at and beside In. In our tests it moved some heavy elements' by next to nothing, and Bi's in Bi₂Se₃ by over half.", "At Nb1, Nb2, C and N, a coarser mesh of k-points may change the gradient by up to a quarter, or by 0.04 × 10²¹ V/m² where it is small."], "caution": "Some of these results are doubtful; see the notes after them.", "structure": {"cell": {"a": 3.182, "c": 14.323}, "sites": [["Nb", "2d", "1/3", "2/3", 0.0832], ["Nb", "2d", "1/3", "2/3", 0.4197], ["In", "2d", "1/3", "2/3", 0.7484], ["C", "1a", 0, 0, 0], ["N", "1b", 0, 0, 0.5]], "relaxed_in": "r²SCAN", "starting_structure": "a calculated one from the Open Quantum Materials Database"}, "values": {"sites": {"Nb1": {"Vzz_1e21_V_per_m2": 3.72, "asymmetry": 0.0, "isotope": "93Nb", "quadrupole_coupling_size_MHz": 28.8, "highest_NQR_line_MHz": 4.8}, "Nb2": {"Vzz_1e21_V_per_m2": 1.86, "asymmetry": 0.0, "isotope": "93Nb", "quadrupole_coupling_size_MHz": 14.4, "highest_NQR_line_MHz": 2.4}, "In": {"Vzz_1e21_V_per_m2": -20.9, "asymmetry": 0.0, "Vzz_axis": "along c", "isotope": "115In", "quadrupole_coupling_size_MHz": 390, "highest_NQR_line_MHz": 65.0}, "C": {"Vzz_1e21_V_per_m2": 0.11, "asymmetry": 0.0}, "N": {"Vzz_1e21_V_per_m2": -0.02}}}, "ground_state": {"method": "r²SCAN", "program": "dft", "energy_above_hull_meV_per_atom": 61, "magnetic_order": "none"}, "notes_on_the_results": {"notes": ["By Löwdin's projections, In's p orbital along the axis of Vzz holds 0.98 electrons, and the two across it 0.64 each on average. These counts move charge from anions to cations, so they compare only between sites with like neighbours, and to about 0.03 electron. In our tests such counts followed large changes of a gradient, but not always those of about 10%.", "At N the asymmetry comes out as 0.00, and 14N's coupling and highest NQR line as 0.01 and 0.008 MHz. Only Vzz is given as a value, and it shows only that the gradient is near zero, since in a metal so small a one may be mostly the k-mesh's noise."]}, "run_times": {"this_property": ["r²SCAN single point with electric field gradients, 2 runs (8 atoms): 13 s (1,800 k-points) and 19 s (3,528 k-points) on 16 vCPUs (AMD EPYC).", "r²SCAN single point (8 atoms, 882 k-points): 23 s on 4 vCPUs (AMD EPYC).", "Together these used 10 vCPU-minutes."]}}